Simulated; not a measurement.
{"formula": "Ra3OsO7", "space_group": "P4/mbm", "property": "spin–orbit splittings at the band edges", "method": {"name": "r²SCAN with spin–orbit coupling", "program": "dft", "known_error": "In our tests on 11 semiconductors with no atom heavier than tellurium, r²SCAN's split-off energies were typically 5% under the measured ones (in Carrier and Wei, arXiv:cond-mat/0403409), while its gaps are usually too narrow, and its spin splittings have had only one test against measurement (Sakano et al., arXiv:1205.3005)."}, "notes": ["The bands, and so the gap, were made self-consistent with spin–orbit coupling, with no atom moved.", "The crystal has an inversion, which with time reversal keeps every level twofold, so no band's spins are split.", "The remaining notes are on the crystal's structure and ground state.", "Nearly all the compounds of Ra from which the hull is built are copies of like elements' compounds, so a missing competing phase is likelier than usual.", "The ground state's two gaps alone don't show whether spin–orbit coupling has inverted the bands.", "With spin–orbit coupling a gap in r²SCAN is usually too narrow, unless the bands are inverted, so it needn't be nearer the real one than the gap without."], "caution": "Some of these results are doubtful; see the notes after them.", "values": {"r²SCAN_gap_without_the_coupling_eV": 0.32, "r²SCAN_gap_with_the_coupling_eV": 0.21, "valence_top_at": "Γ", "conduction_bottom_at": "Z", "valence_spin_splitting_meV": 0, "valence_spin_splitting_coefficient_α_eV_Å": 0, "conduction_spin_splitting_meV": 0, "conduction_spin_splitting_coefficient_α_eV_Å": 0}, "structure": {"cell": {"a": 7.988, "c": 5.851}, "sites": [["Ra", "2a", 0, 0, 0], ["Ra", "4h", 0.1851, 0.6851, 0.5], ["Os", "2d", 0, 0.5, 0], ["O", "2b", 0, 0, 0.5], ["O", "4g", 0.1637, 0.6637, 0], ["O", "8k", 0.3855, 0.8855, 0.226]], "relaxed_in": "r²SCAN", "starting_structure": "a guess, made by putting other elements into another crystal's structure, with its cell estimated from like compounds, by learned potentials and a fit to DFT's volumes"}, "ground_state": {"method": "r²SCAN", "program": "dft", "energy_above_hull_meV_per_atom": 9, "magnetic_order": "none"}, "notes_on_the_results": {"notes": ["In so narrow a gap the coupling may have inverted the bands, which this calculation doesn't check.", "Without the coupling, the valence edge at Γ has three levels within 44 meV. With it, the second pair of levels there lies 115 meV lower than the first, and the third 173 meV lower. The closest fit to one threefold level has a split-off energy of 140 meV, with the reverse of the coupling's sign in p orbitals. That doesn't count as a value, since without the coupling another level lies only 84 meV beyond them, and may be among those pairs.", "Without the coupling, the conduction edge isn't a threefold level that lies clear of the other bands, so it gets no split-off energy.", "The remaining notes are on the crystal's structure and ground state.", "In r²SCAN, a gap as narrow as this crystal's is often half the real one, or less."]}, "run_times": {"this_property": ["r²SCAN+SOC single point with band energies (22 atoms, 48 k-points, with a search for the band edges over many further k-points): 7.8 min on 16 vCPUs (Intel Xeon)."]}}